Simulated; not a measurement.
{"formula": "Ba6Nd2Ti4O17", "space_group": "P6_3/mmc", "property": "electric field gradients and quadrupole couplings", "method": {"name": "r²SCAN", "program": "our DFT code", "known_error": "In our tests on 74 crystals, 83 quadrupole couplings of various elements lay typically 10% from the measured ones, and within 25% four times in five, though small ones can be far off."}, "notes": ["The gradients are for atoms at rest. Vzz is the tensor's principal value of largest size. A coupling is the size of eQVzz/h, for the isotope's tabulated quadrupole moment Q (Stone, IAEA, INDC(NDS)-0833, 2021). A site's number counts its element's sites in the structure's order.", "Any hyperfine field from the 4f moments of Nd is left out.", "The remaining notes are on the crystal's structure and ground state.", "Nd is calculated as trivalent, with its 4f electrons held in the core, so their moment and levels are left out. Its PAW file is pslibrary's, regenerated with an added f projector that was set by agreement with VASP.", "The gap in r²SCAN is usually too narrow, but the 4f levels that are left out, above all Pr's and Tb's, can really lie inside a wide gap, and make the real one narrower still."], "caution": "Some of these results are doubtful; see the notes after them.", "values": {"sites": {"Ba1": {"Vzz_1e21_V_per_m2": -15.5, "asymmetry": 0.0, "isotope": "137Ba", "quadrupole_coupling_size_MHz": 88.5, "highest_NQR_line_MHz": 44.3}, "Ba2": {"Vzz_1e21_V_per_m2": 4.38, "asymmetry": 0.0, "isotope": "137Ba", "quadrupole_coupling_size_MHz": 25.0, "highest_NQR_line_MHz": 12.5}, "Ba3": {"Vzz_1e21_V_per_m2": -16.7, "asymmetry": 0.0, "isotope": "137Ba", "quadrupole_coupling_size_MHz": 95.4, "highest_NQR_line_MHz": 47.7}, "Ba4": {"Vzz_1e21_V_per_m2": 7.06, "asymmetry": 0.0, "isotope": "137Ba", "quadrupole_coupling_size_MHz": 40.3, "highest_NQR_line_MHz": 20.2}, "Nd": {"Vzz_1e21_V_per_m2": null}, "Ti1": {"Vzz_1e21_V_per_m2": -0.34, "asymmetry": 0.0, "Vzz_axis": "along c", "isotope": "49Ti", "quadrupole_coupling_size_MHz": 2.01, "highest_NQR_line_MHz": 0.431}, "Ti2": {"Vzz_1e21_V_per_m2": -2.95, "asymmetry": 0.0, "Vzz_axis": "along c (towards a neighbouring O)", "isotope": "49Ti", "quadrupole_coupling_size_MHz": 17.6, "highest_NQR_line_MHz": 3.78}, "O1": {"Vzz_1e21_V_per_m2": -1.93, "asymmetry": 0.0, "isotope": "17O", "quadrupole_coupling_size_MHz": 1.19, "highest_NQR_line_MHz": 0.358}, "O2": {"Vzz_1e21_V_per_m2": 1.72, "asymmetry": 0.7, "isotope": "17O", "quadrupole_coupling_size_MHz": 1.07, "highest_NQR_line_MHz": 0.297}, "O3": {"Vzz_1e21_V_per_m2": 1.2, "asymmetry": 0.95, "isotope": "17O", "quadrupole_coupling_size_MHz": 0.746, "highest_NQR_line_MHz": 0.199}, "O4": {"Vzz_1e21_V_per_m2": -1.47, "asymmetry": 0.27, "isotope": "17O", "quadrupole_coupling_size_MHz": 0.912, "highest_NQR_line_MHz": 0.27}}}, "structure": {"cell": {"a": 6.003, "c": 30.245}, "sites": [["Ba", "2a", 0, 0, 0], ["Ba", "2b", 0, 0, 0.25], ["Ba", "4f", "1/3", "2/3", 0.0888], ["Ba", "4f", "1/3", "2/3", 0.6869], ["Nd", "4e", 0, 0, 0.1262], ["Ti", "4f", "1/3", "2/3", 0.2044], ["Ti", "4f", "1/3", "2/3", 0.5518], ["O", "4f", "1/3", "2/3", 0.0067], ["O", "6h", 0.4817, 0.9634, 0.25], ["O", "12k", 0.1701, 0.3402, 0.5742], ["O", "12k", 0.1783, 0.3566, 0.1712]], "relaxed_in": "r²SCAN", "starting_structure": "a measured one from the Crystallography Open Database"}, "ground_state": {"method": "r²SCAN", "program": "our DFT code", "energy_above_hull_meV_per_atom": 19, "magnetic_order_without_4f_moments": "none"}, "notes_on_the_results": {"notes": ["In 10²¹ V/m², Vzz comes out as −13.2 (asymmetry 0.00) at Nd. That isn't given as a value, since the 4f electrons are frozen as a round shell, which leaves out their own gradient.", "Where the asymmetry is near 1, Vzz's sign and axis say little."]}, "run_times": {"this_property": ["Our DFT code, r²SCAN single point with electric field gradients (58 atoms, 72 k-points): 39 s on 16 vCPUs (AMD EPYC)."]}}